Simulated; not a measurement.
{"material": "amorphous SiO₂/largely crystalline HfO₂ with an oxide layer of 75% Mg and 25% Sr", "family": "dipole layers between amorphous silica and largely crystalline hafnia", "design": {"dopant": "Sr", "codopant": "Mg", "share": 75}, "added_cations_1e14_per_cm2": {"Mg": 5.44, "Sr": 1.81}, "method": "Learned potentials made this structure. NEP89 quenched the two films, and PET-MAD relaxed them, and then, with every mass set to 25 u, melted the middle of the stack at 5000 K, held it at 3200 K for 4.5 ps, cooled it to 1400 K in 9 ps and then to 100 K, and relaxed it. r²SCAN at 500 eV (PAW, Γ point, dipole correction) then relaxed it for up to 12 steps, towards 0.12 eV/Å. Atoms tagged 0 stayed where the potentials put them, and those tagged 2 moved as one body. The undoped stacks' and crystalline oxides' values were calculated beforehand in the DFT code, with the same PAW files. A threshold shift is the vacuum step of a blank, which is the same stack with a layer of HfO₂, less this stack's.", "check_against_measurements": "This method missed its check: for six elements, differences between mean shifts were 0.32 V off, where 0.25 was allowed and predicting no change gives 0.44. That supports a large change's direction, and not its size. The other quantities are unchecked. Measured with Sr alone, in other stacks: the most negative of five caps of unknown dose (Kirsch et al., Applied Physics Letters, 2008), whose shifts were 0.25 to 0.6 V in size (Sivasubramani et al., VLSI Symposium 2007).", "limits": "There is no silicon channel, gate metal or fixed charge, and the layer was put at the interface by hand. The potentials have no explicit long-range electrostatics. PET-MAD's energies favour large dipoles more than r²SCAN's do, so it probably exaggerates differences between layers. The slab's free faces can set its gap. The melt's height is fixed by an assumed volume for each oxide, which the added thickness mostly repeats.", "note": "This is one small glass. Its step scatters from glass to glass by 0.6 to 1.2 V, depending on the layer, so only the mean of many is a prediction. A state's shares are as the DFT code divides it among the atoms, and another division would give other shares.", "zero_of_the_shifts": "The blank only adds HfO₂ to HfO₂, which should shift nothing, yet its vacuum step lies 0.26 ± 0.05 V from that of the stack with no layer, for an unknown cause. So the zero of these shifts is unsure by about that much, and those from the blank were mostly more negative than the measured ones.", "threshold_shift_of_all_cells_V": {"mean": -0.595, "standard_error": 0.08, "cells": 128, "mean_from_the_stack_with_no_layer": -0.33}, "r2SCAN": {"vacuum_step_hafnia_less_silica_eV": -1.109, "slab_gap_eV": 4.225, "highest_filled_state_shares": {"O": 0.95, "Si": 0.02, "Hf": 0.01, "Mg": 0.02, "Sr": 0.01}, "lowest_empty_state_shares": {"O": 0.39, "Si": 0.0, "Hf": 0.61, "Mg": 0.0, "Sr": 0.0}, "threshold_shift_V": -0.516, "largest_force_left_eV_per_angstrom": 0.091, "dopants": {"Mg": {"effective_coordination_number": 4.4, "oxygen_bond_angstrom": 2.033, "share_of_its_oxygens_on_Si": 0.48, "share_of_its_oxygens_on_Hf": 0.57}, "Sr": {"effective_coordination_number": 6.29, "oxygen_bond_angstrom": 2.563, "share_of_its_oxygens_on_Si": 0.43, "share_of_its_oxygens_on_Hf": 0.64}}, "Si_O_Si_bridges": 43, "oxygens_on_one_Si": 10, "O_O_bonds": 0}, "structure_from_the_learned_potentials": {"cell_angstrom": [10.5, 10.5, 28.0], "elements": "O Si O O O O O O O O O O O Si Si Si O O Si Si O O O O Si Si O Si Si O Si O Si O O O O Si O Si Si O O O Si O O O O O Si O O O O O O O Si O Si O Si O O Si Si Si Si O O O O Hf O O O Hf O O O Hf O O Hf O O Hf Hf O O Hf O O O O Hf O O O O Hf Hf O Hf O Hf Hf O Hf O O O Hf O O Hf O O Hf O O O Hf Hf O Hf O O O O Hf Hf O O Hf O O O O O Hf O O Mg Sr O Sr O O O O Mg Mg Mg O O Mg O Mg", "tags": "1001100011101111001100100000111001101100011111010110100111100001110011001211212221112211222111111221212222212112122211212211211122122112211122211111111111111111", "positions_angstrom": [[5.438, 5.927, 10.306], [8.002, 7.991, 5.918], [7.133, 3.147, 7.288], [7.901, 6.623, 9.407], [0.1, 4.347, 12.336], [8.863, 3.274, 5.381], [6.727, 7.056, 5.531], [1.797, 2.548, 8.368], [0.716, 9.973, 11.227], [3.188, 10.027, 10.504], [2.148, 3.414, 13.579], [3.029, 1.208, 6.454], [9.14, 6.973, 13.901], [2.232, 10.137, 11.81], [10.045, 2.902, 11.844], [0.977, 4.686, 13.722], [7.755, 9.486, 5.256], [6.931, 1.698, 5.032], [7.073, 2.965, 10.854], [4.354, 6.202, 11.499], [6.109, 5.636, 7.664], [7.339, 0.576, 7.392], [0.076, 2.385, 10.399], [2.779, 5.827, 8.269], [5.842, 5.8, 6.077], [6.678, 1.872, 8.159], [9.803, 2.257, 7.836], [6.895, 0.259, 5.833], [4.339, 9.33, 9.598], [1.464, 6.207, 13.828], [1.643, 1.822, 13.541], [10.271, 7.116, 8.049], [10.006, 3.238, 6.518], [7.339, 8.271, 15.327], [7.039, 1.788, 9.733], [5.298, 10.439, 5.836], [5.934, 2.862, 12.008], [5.603, 8.998, 12.198], [10.113, 4.796, 6.964], [2.876, 5.554, 6.67], [8.895, 7.682, 8.707], [7.053, 8.435, 12.721], [8.404, 2.868, 11.859], [5.659, 9.431, 10.568], [0.478, 9.36, 9.758], [1.845, 0.91, 14.812], [8.03, 8.326, 7.502], [7.18, 4.241, 9.872], [1.516, 6.285, 6.084], [2.167, 9.127, 13.051], [8.203, 8.301, 13.895], [4.183, 9.732, 8.001], [4.915, 10.055, 13.167], [0.881, 2.665, 5.869], [4.234, 6.1, 5.946], [9.461, 8.786, 9.734], [1.524, 8.127, 9.467], [2.833, 6.196, 10.853], [2.682, 6.97, 9.432], [3.01, 3.944, 6.476], [10.464, 6.344, 6.625], [6.355, 4.455, 5.261], [4.367, 0.51, 7.039], [2.527, 1.218, 12.298], [0.591, 0.191, 8.807], [6.611, 5.638, 9.25], [2.219, 2.569, 6.788], [7.271, 3.165, 5.676], [0.438, 1.813, 8.913], [4.066, 7.776, 9.335], [9.401, 7.14, 5.619], [5.075, 1.674, 7.942], [8.936, 9.654, 17.636], [9.208, 10.048, 22.54], [4.688, 7.616, 12.241], [0.784, 8.399, 15.65], [5.707, 8.584, 21.147], [9.181, 5.702, 18.753], [2.207, 0.807, 20.96], [2.208, 3.332, 21.149], [7.458, 0.841, 22.916], [7.488, 3.071, 17.386], [3.804, 8.393, 15.644], [7.495, 7.138, 19.187], [7.456, 7.466, 21.437], [3.956, 6.092, 22.908], [4.854, 3.098, 14.683], [4.077, 3.667, 16.618], [2.208, 10.049, 22.542], [3.959, 8.9, 22.968], [9.206, 0.802, 20.957], [5.486, 0.817, 18.769], [3.373, 5.309, 15.877], [7.458, 4.506, 19.102], [4.05, 7.242, 19.329], [8.882, 4.55, 17.029], [9.462, 0.779, 18.808], [3.958, 0.842, 22.912], [2.208, 8.582, 21.15], [6.028, 9.523, 17.992], [5.708, 6.058, 20.955], [2.24, 5.903, 18.897], [3.957, 2.217, 21.441], [9.207, 3.327, 21.152], [5.708, 4.801, 22.537], [7.454, 3.652, 22.967], [3.956, 7.468, 21.439], [6.72, 3.144, 14.027], [7.456, 8.9, 22.964], [4.157, 8.434, 17.606], [3.959, 2.026, 19.409], [0.459, 3.649, 22.967], [7.485, 1.642, 19.092], [5.708, 10.05, 22.54], [9.209, 8.579, 21.149], [0.455, 6.09, 22.917], [7.465, 8.228, 17.339], [2.299, 2.637, 17.208], [9.211, 6.051, 20.956], [2.223, 1.263, 18.675], [2.202, 6.056, 20.958], [3.958, 3.651, 22.966], [0.794, 10.262, 18.273], [0.312, 8.411, 17.535], [0.457, 7.462, 21.442], [0.474, 2.045, 19.4], [5.759, 5.663, 18.767], [7.274, 4.903, 14.392], [0.458, 8.898, 22.968], [7.457, 6.093, 22.908], [5.96, 4.485, 17.032], [2.207, 4.8, 22.54], [7.456, 2.214, 21.442], [0.357, 7.257, 19.318], [3.873, 4.742, 18.57], [0.458, 2.214, 21.441], [5.707, 3.334, 21.146], [7.69, 2.234, 15.435], [5.708, 7.064, 17.252], [3.622, 10.289, 18.213], [5.71, 0.808, 20.96], [9.208, 4.799, 22.54], [0.455, 0.839, 22.912], [9.463, 2.035, 17.317], [0.306, 3.562, 16.964], [5.375, 6.456, 14.685], [9.292, 9.469, 13.752], [9.734, 0.66, 15.241], [0.606, 4.84, 18.46], [5.577, 2.028, 17.267], [0.132, 4.274, 15.047], [0.059, 1.882, 13.049], [2.299, 6.964, 15.514], [4.053, 3.298, 12.846], [8.983, 5.5, 15.227], [2.227, 7.404, 17.542], [4.438, 5.135, 12.667], [0.397, 8.089, 13.709], [9.225, 7.067, 17.19], [3.373, 9.869, 14.406]]}, "structure_after_r2SCAN": {"cell_angstrom": [10.5, 10.5, 28.0], "elements": "O Si O O O O O O O O O O O Si Si Si O O Si Si O O O O Si Si O Si Si O Si O Si O O O O Si O Si Si O O O Si O O O O O Si O O O O O O O Si O Si O Si O O Si Si Si Si O O O O Hf O O O Hf O O O Hf O O Hf O O Hf Hf O O Hf O O O O Hf O O O O Hf Hf O Hf O Hf Hf O Hf O O O Hf O O Hf O O Hf O O O Hf Hf O Hf O O O O Hf Hf O O Hf O O O O O Hf O O Mg Sr O Sr O O O O Mg Mg Mg O O Mg O Mg", "tags": "1001100011101111001100100000111001101100011111010110100111100001110011001211212221112211222111111221212222212112122211212211211122122112211122211111111111111111", "positions_angstrom": [[5.456, 5.835, 10.252], [8.002, 7.991, 5.918], [7.133, 3.147, 7.288], [7.897, 6.65, 9.417], [0.268, 4.35, 12.142], [8.863, 3.274, 5.381], [6.727, 7.056, 5.531], [1.797, 2.548, 8.368], [0.813, 9.982, 11.15], [3.308, 10.023, 10.421], [2.332, 3.414, 13.375], [3.029, 1.208, 6.454], [9.39, 6.905, 13.588], [2.339, 10.148, 11.691], [10.152, 2.9, 11.778], [1.201, 4.706, 13.49], [7.755, 9.486, 5.256], [6.931, 1.698, 5.032], [7.191, 2.982, 10.769], [4.417, 6.218, 11.449], [6.109, 5.636, 7.664], [7.339, 0.576, 7.392], [0.092, 2.303, 10.352], [2.779, 5.827, 8.269], [5.842, 5.8, 6.077], [6.678, 1.872, 8.159], [9.803, 2.257, 7.836], [6.895, 0.259, 5.833], [4.437, 9.292, 9.543], [1.733, 6.206, 13.557], [1.801, 1.837, 13.399], [10.271, 7.116, 8.049], [10.006, 3.238, 6.518], [7.653, 8.224, 15.054], [7.123, 1.772, 9.701], [5.298, 10.439, 5.836], [6.027, 2.896, 11.87], [5.8, 8.984, 12.05], [10.113, 4.796, 6.964], [2.876, 5.554, 6.67], [8.895, 7.682, 8.707], [7.255, 8.371, 12.481], [8.498, 2.886, 11.824], [5.804, 9.405, 10.422], [0.516, 9.35, 9.703], [2.038, 0.907, 14.647], [8.03, 8.326, 7.502], [7.315, 4.244, 9.787], [1.516, 6.285, 6.084], [2.371, 9.122, 12.906], [8.46, 8.234, 13.596], [4.183, 9.732, 8.001], [5.183, 10.079, 13.02], [0.881, 2.665, 5.869], [4.234, 6.1, 5.946], [9.497, 8.782, 9.723], [1.574, 8.13, 9.416], [2.885, 6.227, 10.839], [2.731, 6.98, 9.412], [3.01, 3.944, 6.476], [10.464, 6.344, 6.625], [6.355, 4.455, 5.261], [4.367, 0.51, 7.039], [2.631, 1.227, 12.131], [0.619, 0.157, 8.72], [6.652, 5.626, 9.221], [2.219, 2.569, 6.788], [7.271, 3.165, 5.676], [0.452, 1.771, 8.868], [4.14, 7.741, 9.29], [9.401, 7.14, 5.619], [5.075, 1.674, 7.942], [9.253, 9.594, 17.343], [9.55, 9.938, 22.221], [4.834, 7.64, 12.123], [1.052, 8.345, 15.377], [6.049, 8.475, 20.828], [9.51, 5.626, 18.453], [2.55, 0.698, 20.641], [2.55, 3.223, 20.829], [7.8, 0.732, 22.597], [7.795, 3.008, 17.133], [4.102, 8.322, 15.367], [7.835, 7.064, 18.885], [7.799, 7.356, 21.117], [4.298, 5.982, 22.589], [5.108, 3.074, 14.504], [4.371, 3.609, 16.416], [2.55, 9.94, 22.222], [4.301, 8.79, 22.649], [9.548, 0.692, 20.638], [5.814, 0.737, 18.466], [3.592, 5.262, 15.748], [7.787, 4.427, 18.834], [4.386, 7.16, 19.013], [9.171, 4.487, 16.757], [9.794, 0.717, 18.51], [4.3, 0.732, 22.592], [2.55, 8.473, 20.83], [6.352, 9.458, 17.679], [6.05, 5.949, 20.636], [2.582, 5.826, 18.564], [4.299, 2.107, 21.122], [9.549, 3.218, 20.833], [6.05, 4.692, 22.218], [7.796, 3.542, 22.647], [4.298, 7.359, 21.119], [6.98, 3.118, 13.817], [7.798, 8.79, 22.644], [4.484, 8.368, 17.312], [4.282, 1.934, 19.093], [0.801, 3.539, 22.647], [7.812, 1.564, 18.803], [6.05, 9.941, 22.221], [9.551, 8.469, 20.829], [0.797, 5.98, 22.597], [7.788, 8.167, 17.06], [2.605, 2.579, 16.936], [9.553, 5.942, 20.636], [2.552, 1.17, 18.366], [2.544, 5.947, 20.639], [4.3, 3.542, 22.647], [1.107, 10.185, 17.99], [0.622, 8.347, 17.259], [0.799, 7.353, 21.123], [0.809, 1.967, 19.084], [6.093, 5.594, 18.479], [7.535, 4.87, 14.176], [0.8, 8.789, 22.649], [7.799, 5.983, 22.589], [6.271, 4.438, 16.76], [2.549, 4.691, 22.22], [7.798, 2.105, 21.123], [0.676, 7.169, 19.012], [4.219, 4.648, 18.361], [0.8, 2.104, 21.121], [6.049, 3.224, 20.827], [7.967, 2.171, 15.167], [6.04, 7.002, 16.957], [3.955, 10.224, 17.87], [6.052, 0.698, 20.64], [9.55, 4.69, 22.221], [0.797, 0.73, 22.593], [9.763, 1.977, 17.027], [0.607, 3.496, 16.671], [5.655, 6.402, 14.509], [9.541, 9.402, 13.426], [9.906, 0.519, 15.02], [0.937, 4.778, 18.146], [5.904, 1.977, 16.996], [0.389, 4.326, 14.827], [0.193, 1.91, 12.98], [2.579, 6.928, 15.241], [4.245, 3.316, 12.736], [9.236, 5.511, 15.007], [2.538, 7.388, 17.274], [4.529, 5.173, 12.627], [0.644, 8.036, 13.453], [9.54, 6.993, 16.874], [3.621, 9.852, 14.224]]}, "run_times": ["melt and quench of 2 cells with the learned potential PET-MAD, 64 runs (160 atoms): 2,382 to 5,599 s each on 4 vCPUs (AMD EPYC, Intel Xeon).", "r²SCAN relaxation, 128 runs (160 atoms): 110 to 929 s each on 16 vCPUs (AMD EPYC, Intel Xeon).", "HSE06 single point, 4 runs (160 atoms): 426 to 671 s each on 16 vCPUs (AMD EPYC)."]}